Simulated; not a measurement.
{"formula": "SrLuCuS3", "space_group": "Cmcm", "property": "self-trapping of a carrier as a small polaron", "of": {"carrier": "electron"}, "method": {"name": "r²SCAN supercell at one k-point, searched from several distortions in PBEsol, with the carrier's self-interaction avoided by taking its energy from an orbital of the distorted, neutral cell and its forces from a run with a twentieth of it", "program": "VASP 6.6.1, with our DFT code for the permittivities", "known_error": "In 34 cases in oxides and halides, of which only three were free holes, it agreed with measurement on whether a carrier traps itself."}, "notes": ["A starting distortion around a single atom was calculated for Lu and Sr, and for no other element.", "Only a few of the crystal's bonds and sites were distorted, so a trap elsewhere isn't ruled out.", "The remaining notes are on the crystal's structure and ground state.", "r²SCAN puts Cu's and Ag's filled d levels too high, so such a compound's gap is typically 0.6 to 1.1 eV too narrow, and can close."], "structure": {"cell": {"a": 3.889, "b": 12.977, "c": 10.01}, "sites": [["Sr", "4c", 0, 0.2518, 0.25], ["Lu", "4a", 0, 0, 0], ["Cu", "4c", 0, 0.5283, 0.25], ["S", "4c", 0, 0.9256, 0.25], ["S", "8f", 0, 0.3653, 0.5648]], "relaxed_in": "r²SCAN", "starting_structure": "a measured one from the Crystallography Open Database"}, "values": {"trapping_energy_eV": 0.0}, "ground_state": {"method": "r²SCAN", "program": "our DFT code", "energy_above_hull_meV_per_atom": 0, "magnetic_order": "none"}, "notes_on_the_results": {"notes": ["The supercell has 60 atoms, and its images lie 10.0 Å apart. In that cell, at one mean-value k-point, away from Γ, VASP relaxed three starting distortions with PBEsol, in which none bound the electron, and then the likeliest of them with r²SCAN. In r²SCAN, at that k-point, the undistorted cell's lowest empty orbital is 54% on Lu, 21% on Sr, 15% on Cu and 10% on S, counting only what lies within spheres about the atoms, which would miss much of it if it is s-like.", "No self-trapped electron was found. From the likeliest starting structure it spread too far to count as localised in both functionals, even when the forces that it exerts on the atoms were artificially increased. So the trapping energy is given as 0. A large polaron, wider than the cell, isn't ruled out.", "The remaining notes are on the crystal's structure and ground state.", "An estimate puts this formula's other structure higher. It rests on a stored DFT result in our DFT code's r²SCAN+rVV10, shifted by a fit to the scale of our DFT code's r²SCAN. Only the shift depends on a structure that a learned potential relaxed."]}, "run_times": {"this_property": ["Our DFT code, r²SCAN single point (12 atoms, 48 k-points): 11 s on 4 vCPUs (Intel Xeon).", "Our DFT code, r²SCAN DFPT Γ-point phonons, permittivity and Born charges with their ground state (12 atoms, 81 k-points, further k-points of its own for the field's response): 51 s on 16 vCPUs (AMD EPYC)."]}}